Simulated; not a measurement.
{"formula": "Rb3TlV2Cl9", "space_group": "C2/m", "property": "relaxed structure and formation energy", "method": {"name": "r²SCAN+U+rVV10 (U = 1 eV on V)", "program": "our DFT code", "known_error": "On oxides and halides with a U in our tests, it missed measured formation enthalpies by 0.03 eV per atom and volumes by 2% on average. Its competing phases and elements may have used any of our builds. Put on one zero, their energies agreed within 0.13 meV per atom in nine of ten, but about one magnetic run in fifty ended in another state."}, "notes": ["A learned potential took the relaxation's first steps, and DFT finished it. No distortion of lower symmetry was looked for, except any that an order of spins or orbitals brings, so the crystal may be unstable against one.", "The values with spin–orbit coupling rest on a further run, with no atom moved and the spins started along c. All the others leave it out. In our tests on six compounds, our DFT code and VASP differed by 0.01 eV per atom on average in the coupling's effect on the formation energy.", "The hull is built from a list of measured and predicted phases of these elements, in the same method. Most of those were relaxed by a learned potential and then loosely by DFT, which in a few left the potential's cell as it was.", "The energies of the metals with a U, and of O₂, F₂ and Cl₂, each have a shift that is fitted to measured formation enthalpies.", "A label such as Rb1 counts that element's sites, in the structure's order.", "The formation energy is relative to bcc Rb, hcp Tl, V's fitted energy and Cl₂'s fitted energy.", "Our list of phases has no other structure of this formula, so none was compared.", "Its gap is called direct or indirect in the zone of the magnetic cell, which is twice as large as the crystal's primitive cell and folds its bands.", "In our tests on five chlorides and bromides, the gap in r²SCAN with a U was up to 1.5 eV too narrow.", "r²SCAN+U+rVV10 can choose the wrong magnetic order, or give one to a crystal that really has none.", "With a U, an order of the d orbitals can distort a crystal far more than it really does."], "caution": "Some of these results are doubtful; see the notes after them.", "structure": {"cell": {"a": 12.161, "b": 7.108, "c": 9.95, "beta": 90.42}, "sites": [["Rb", "2a", 0, 0, 0], ["Rb", "4i", 0.3315, 0, 0.2793], ["Tl", "2c", 0, 0, 0.5], ["V", "4i", 0.3353, 0, 0.8525], ["Cl", "2b", 0, 0.5, 0], ["Cl", "4e", 0.25, 0.25, 0], ["Cl", "4i", 0.1728, 0, 0.7216], ["Cl", "8j", 0.0853, 0.259, 0.281]], "relaxed_in": "r²SCAN+U+rVV10 (U = 1 eV on V)", "before_relaxation": {"source": "a calculated one from the Alexandria database", "space_group": "P-3m1", "cell": {"a": 7.193, "c": 10.037}, "sites": [["Rb", "1a", 0, 0, 0], ["Rb", "2d", "1/3", "2/3", 0.277], ["Tl", "1b", 0, 0, 0.5], ["V", "2d", "1/3", "2/3", 0.8525], ["Cl", "3e", 0.5, 0, 0], ["Cl", "6i", 0.1755, 0.8245, 0.72]]}}, "values": {"formation_energy_eV_per_atom": -1.766, "energy_above_hull_meV_per_atom": 65, "band_gap_eV": 0.19, "gap_is_direct": true, "least_direct_gap_eV": 0.19, "density_g_per_cm3": 3.4, "volume_Å3_per_atom": 28.67, "magnetic_order": "antiferromagnetic", "kind_of_order_is_decided_in_this_method": true, "net_moment_μB_per_formula_unit": 0.0, "formation_energy_with_spin_orbit_eV_per_atom": -1.754, "band_gap_with_spin_orbit_eV": 0.19, "dimensions_of_bonding": 3, "is_polar": false, "nearest_neighbours_Å": {"V–Cl": 2.36, "Tl–Cl": 3.03, "Rb–Cl": 3.44}, "neighbours": {"Rb1": "12 Cl at 3.49 to 3.55 Å [RbCl₁₂ cuboctahedron]", "Rb2": "9 Cl at 3.44 to 3.55 Å", "Tl": "6 Cl (2 at 3.03 and 4 at 3.04 Å)", "V": "6 Cl at 2.36 to 2.53 Å [VCl₆ octahedron]", "Cl1 and Cl2": "2 V at 2.47 to 2.53 Å (180° apart) and 4 Rb at 3.44 to 3.55 Å", "Cl3 and Cl4": "1 V at 2.36 to 2.38 Å, 1 Tl at 3.03 to 3.04 Å (V–Cl–Tl 167 to 168°) and 3 Rb at 3.49 to 3.55 Å"}, "lowest_mixture_of_other_formulas": [{"formula": "RbVCl3", "space_group": "P6_3/mmc", "share_of_atoms": 0.333, "formation_energy_eV_per_atom": -1.929, "structure_is_from": "the Materials Project"}, {"formula": "Rb3V2Cl9", "space_group": "P6_3/mmc", "share_of_atoms": 0.311, "formation_energy_eV_per_atom": -1.888, "structure_is_by_analogy": true}, {"formula": "Rb3VCl6", "space_group": "P2_1/c", "share_of_atoms": 0.222, "formation_energy_eV_per_atom": -2.007, "structure_is_by_analogy": true}, {"formula": "TlCl", "space_group": "Pm-3m", "share_of_atoms": 0.133, "formation_energy_eV_per_atom": -1.158, "structure_is_from": "the Materials Project"}], "energy_above_that_mixture_meV_per_atom": 65}, "notes_on_the_results": {"notes": ["The crystal's relaxation began in space group P-3m1 with 15 atoms in the primitive cell, and didn't keep that symmetry.", "Through its 6 Cl, Tl shares corners with 6 V. Through its 6 Cl, V shares corners with 3 Tl and 3 V (V–Cl–V 180°). That count leaves out Rb.", "Occupations of the d shells' natural orbitals, out of 1 for each spin, with U = 1 eV on V: V, majority 0.99 × 2, 0.57, 0.22, 0.21 and minority 0.18, 0.17, 0.06, 0.05 × 2.", "The electrons with a U may settle in several states, and this is the lowest that a search found in this cell. The orbitals with a U have less symmetry than the starting structure, and the atoms were free to follow.", "Spin–orbit coupling changes the gap by at most a third, and on average narrows the direct gaps by under a third of the least one, so the bands are taken not to be inverted by it."]}, "run_times": {"relaxation_and_ground_state": ["The learned potential PET-OMat, first guess at the structure, which DFT may not use (15 atoms): 10 s on 4 vCPUs (Intel Xeon).", "Our DFT code, r²SCAN+U+rVV10 single point, 6 runs (15 atoms): from 16 s (36 k-points, spin-polarised, light settings) to 35 s (48 k-points, spin-polarised, light settings) on 4 vCPUs (Intel Xeon), summing to 2.3 min.", "Our DFT code, r²SCAN+U+rVV10 single point, 14 runs (spin-polarised): from 8 s (15 atoms, 36 k-points, light settings) to 51 s (30 atoms, 24 k-points, light settings) on 16 vCPUs (Intel Xeon), summing to 6.6 min.", "Our DFT code, r²SCAN+U+rVV10 search for the lowest filling of the orbitals, 3 runs (spin-polarised, light settings): from 2.2 min to 24 min (both of those: 30 atoms, 4 k-points) on 4 vCPUs (Intel Xeon), summing to 30 min.", "Our DFT code, r²SCAN+U+rVV10 relaxation, 7 runs (spin-polarised): from 21 s (15 atoms, 240 k-points, 2 steps) to 4.4 min (30 atoms, 120 k-points, 2 steps) on 16 vCPUs (Intel Xeon), summing to 13 min.", "Our DFT code, r²SCAN+U+rVV10 single point with band energies, 3 runs (30 atoms, spin-polarised): from 37 s (16 k-points, bands at 10 k-points) to 4.0 min (144 k-points, bands at 75 k-points) on 16 vCPUs (Intel Xeon), summing to 7.2 min.", "Our DFT code, r²SCAN+U+rVV10+SOC single point with band energies, 2 runs (30 atoms, 16 k-points): 57 s (bands at 10 k-points) and 2.4 min (with a search for the band edges over many further k-points) on 16 vCPUs.", "Together these used 10 vCPU-hours."]}}